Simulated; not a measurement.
{"formula": "Co2Ni2Ga", "space_group": "R-3m", "property": "magnetic moments under pressure", "method": {"name": "r²SCAN, from cells of slightly less and more volume with the shape and atoms relaxed, at 0 K", "program": "dft", "known_error": "In our tests of r²SCAN on three strongly magnetic metals, the net moment's fall with pressure was within 12% of the measured one in two of them, but three times too small in YFe₂, and in 29 crystals whose d ln m/d ln V was 1 or more, another meta-GGA found no magnetic order in half, and typically differed by a factor of two in the rest."}, "notes": ["The remaining notes are on the crystal's structure and ground state.", "r²SCAN puts the magnetic metals Cr, Fe and Co too low in energy beside many of their compounds, so one that has been made can seem unstable, most of all where that element is among its competing phases.", "r²SCAN can give a metal moments that are too large, or that the real one lacks, and can choose the wrong order."], "caution": "The crystal's structure or ground state is in some doubt; see the notes after the results.", "structure": {"cell": {"a": 3.978, "c": 12.423}, "sites": [["Co", "6c", 0, 0, 0.1962], ["Ni", "6c", 0, 0, 0.3997], ["Ga", "3a", 0, 0, 0]], "relaxed_in": "r²SCAN", "starting_structure": "a calculated one from the Alexandria database"}, "values": {"log_moment_slope_with_log_volume": 0.64, "hydrostatic_bulk_modulus_GPa": 186}, "ground_state": {"method": "r²SCAN", "program": "dft", "energy_above_hull_meV_per_atom": 94, "magnetic_order": "antiferromagnetic"}, "notes_on_the_results": {"notes": ["With 2% less and more volume (steps of 0.02 in ln V), and the shape and atoms relaxed, in the same magnetic order, the pressure changes by +3.90 and −3.55 GPa, which is a bulk modulus of 186 GPa. Each 1% of volume changes a by 0.32% and c by 0.36%.", "The integral of the spin density's size, which is 1.02 μB per atom, changes by −1.33% when squeezed and by +1.23% when stretched, so d ln m/d ln V is 0.64.", "The remaining notes are on the crystal's structure and ground state.", "The crystal's relaxation moved far from the starting structure.", "The crystal's relaxation began in space group C2/m with 5 atoms in the primitive cell, and ended within 0.03 Å of the higher symmetry of space group R-3m."]}, "run_times": {"this_property": ["r²SCAN relaxation in a fixed cell, 9 runs (10 atoms, 768 k-points, spin-polarised): from 36 s to 3.3 min (both of those: 3 steps) on 16 vCPUs (Intel Xeon), summing to 9.8 min."]}}